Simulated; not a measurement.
{"fragment": "AlH(CH3)", "formula": "AlCH4", "covered_by": "CH3*, 8 in the cell, or 7.9 a nm²", "face": "RhAl(110)", "about": "Part of a network of reactions for the thermal atomic layer deposition of RhAl on itself. The slab was cut from the crystal at rev-vdW-DF2's lattice (a = 2.990 Å), and is 6.4 Å thick, with its lowest 50% of atoms held and Al and Rh outermost. In rev-vdW-DF2 it had the lowest surface energy of 8 endings of 5 low-index faces that aren't polar, each in its smallest cell, at chemical potentials midway between those of the film's equilibria with its two neighbouring solids. In rev-vdW-DF2's tests of this slab with Cl, CO and an adatom, a finer k-mesh than the energies' moved an energy of adsorption by up to 0.04 eV (2.3%), a wider cell (where the site was the same) by 0.009 eV (0.5%), and more held layers by 0.06 eV (3.7%), where the percentages are of those energies' mean size.", "method": "Plane-wave PAW DFT in our DFT code. rev-vdW-DF2 made the structures and vibrations, from starts that learned potentials proposed, and r²SCAN+rVV10, optB88-vdW and RPBE are single points on those structures. optB88-vdW is close kin to rev-vdW-DF2, so their agreement shows little. RPBE has no dispersion, so it binds large fragments too weakly, to the slab and to each other. A star marks what is adsorbed. Energies are electronic, with no zero-point energy unless they say so. PET-MAD ran with D3 dispersion. The slab is Al32Rh32, with its lowest 32 atoms held, in a cell of 1.01 nm² by 25 Å, with a dipole correction. Its k-mesh is 2×2 shifted for structures and 3×3 for energies, which are extrapolated from a Gaussian smearing of 0.2 eV. Each energy had a search for lower electronic states. rev-vdW-DF2's also tested for a magnet, and the other methods have spin only where it found one. In a bond or a structure the slab's atoms are marked (s) and the layer's (l), and z is from the slab's highest atom under the layer alone. Atoms count as bonded within 1.22 times the sum of their covalent radii plus 0.1 Å, and hollows of different stacking aren't told apart. Wavenumbers are with the slab held still, so by the reduced mass the stretch of a bond to one of its atoms is too low, by up to about half where that atom is much the lighter. The layer is held still too, so the stretch of a heavy atom's bond to one of its light atoms can be several times too low. The layer's copies are spectators, and whatever the equation names is added to them. Every structure has that same count, which stay whole on the slab but are arranged anew, and its energy is taken against the layer alone, as its own search arranged it, which needn't be the lowest way. What is added can squeeze the spectators into the rest of a small cell, which can cost more than on a wide face at this coverage. Only a metal atom that is added, bare or in a complex, may bond to spectators, and not if one of its ligands is their like. Any other bond to one counts as another species, and so as another step. Whether such a layer would form, or last at a process's temperature, isn't tested here.", "the_layer_alone_in_rev-vdW-DF2": {"copies_by_their_bonds": {"C to 1 Rh": 8}}, "known_errors": ["Against 9 binding energies of H, O and small molecules on Ru, Rh and Ir, derived from measurements, the mean absolute error was 0.33 eV (29% of the mean size) in rev-vdW-DF2, 0.49 (43%) in r²SCAN+rVV10, 0.33 (29%) in optB88-vdW and 0.29 (25%) in RPBE. In rev-vdW-DF2, all of them were too strong. RPBE's error is mostly that of NH₃ and two alkanes, which it binds too weakly or not at all. In rev-vdW-DF2, 7 differences between them of over 0.2 eV (0.61 on average) were 25% off, and 100% had the right sign. So rev-vdW-DF2 missed our pass mark (0.2 eV and 25%, with differences under 50% off and 85% right in sign). Trends between faces are barely tested. No measured case had a halogen, a precursor or a large ligand, or was on Mo or a compound.", "In all 26 whole reactions that were checked against tabulated enthalpies (of metal halides, carbonyls and RuO₄), all four methods put the way from the gaseous precursor to the film too far uphill, by a mean 1.6 to 1.9 eV a molecule (47% to 57% of the mean size). Their spread doesn't show this error, and how it's shared among the steps is unknown.", "That check is of clean faces. Among spectators only two values were checked, water's binding among O on Ru and CO's barrier to burning among O on Rh (with 0.44 of a layer, against the measured 0.5), and the mean absolute error was 0.18 eV (20% of the mean size) in rev-vdW-DF2, 0.33 (37%) in r²SCAN+rVV10, 0.18 (21%) in optB88-vdW and 0.27 (30%) in RPBE. These are too few for a pass.", "A lower arrangement may exist. A fragment that is no step's reactant has seldom had such a start.", "Of 161 random states and tops on covered faces, a search twice as long from another seed found one lower by over 0.1 eV for 29 (18%), by 1.12 eV at most, and only a higher one for 25. It found one for 1 of the 2 that had none.", "In 14 random cases with no spin in the narrower cells, VASP's r²SCAN+rVV10 gave the saddles' heights over their two ends within 0.008 eV of this program's on average (1.0% of their mean size), and 0.04 eV at worst."], "search": "The learned potential PET-MAD relaxed 72 starts, and then 32 changes to the lowest. One more had DFT's state on the clean face, held while the spectators settled. Some were set aside, as it bonded to a spectator (47 starts); a spectator rose out of contact with the slab (14 starts); it broke up (1 start). Another learned potential relaxed the lowest again. DFT relaxed 4 of the proposed structures.", "reaction": "Al(solid) + CH4(g) → AlH(CH3)*", "its_energy_eV": {"covered": {"rev-vdW-DF2": 0.01, "r²SCAN+rVV10": -0.32, "optB88-vdW": -0.07, "RPBE": 0.89, "range": "1.21 eV, 375% of their mean size (0.33 eV without RPBE)", "signs": "differ, but only by RPBE's"}, "clean": {"rev-vdW-DF2": -1.36, "r²SCAN+rVV10": -1.55, "optB88-vdW": -1.4, "RPBE": -0.94}}, "rise_from_the_clean_face_eV": {"rev-vdW-DF2": 1.37, "r²SCAN+rVV10": 1.23, "optB88-vdW": 1.32, "RPBE": 1.84, "range": "0.61 eV, 42% of their mean size (0.14 eV without RPBE)", "signs": "agree"}, "in_rev-vdW-DF2": {"bonded": "Al to 2 Al and 2 Rh; H to 1 Rh", "bonded_on_the_clean_face": "Al to 2 Al and 2 Rh; H to 1 Rh", "bonds_to_the_slab_Å": {"Al1–Rh(s)": [2.39, 2.51], "Al1–Al(s)": [2.92, 2.94], "H6–Rh(s)": [1.65]}, "own_bonds_Å": {"Al1–C2": 1.96, "C2–H3": 1.1, "C2–H4": 1.1, "C2–H5": 1.1, "Al1–H6": 1.89}, "bader_charge_e": 0.87, "bader_charges_e": {"Al1": 1.92, "C2": -0.73, "H3": 0.01, "H4": 0.01, "H5": 0.01, "H6": -0.35}, "work_function_eV": {"the_layer_alone": 4.65, "with_it": 4.38}, "wavenumbers_cm-1": "90 106 126 174 198 251 297 614 635 646 905 1175 1391 1395 1757 2924 2997 3009", "to_the_nearest_spectators_Å": ["H6–C(l) 2.63", "Al1–H(l) 2.82", "Al1–H(l) 2.89"], "structure_Å": "Al1 0.00 0.00 1.87; C2 0.08 -0.08 3.83; H3 0.91 0.50 4.25; H4 0.18 -1.13 4.17; H5 -0.85 0.32 4.27; H6 -1.24 -1.40 1.56; Al(s) -1.82 1.19 -0.10; Al(s) 1.66 -1.34 -0.12; Rh(s) -0.94 -1.30 -0.06; Rh(s) 0.72 1.10 -0.12; C(l) -2.53 -3.61 2.16; H(l) -2.66 0.85 2.22; H(l) 2.73 -0.81 2.40"}, "notes_on_the_results": {"doubts": ["AlH(CH3)*, with the layer, moves an atom of the slab by about 0.78 Å, so it doesn't simply lie on the face as that was cut.", "AlH(CH3)* on the clean face is 0.62 eV higher in rev-vdW-DF2 in the lowest pose found with no bond past the usual limit."]}, "run_times": ["a search for a fragment's layers with the learned potential PET-MAD (120 atoms): 3,419 s on 16 vCPUs (AMD EPYC).", "anneals by molecular dynamics, and relaxations with a learned potential, and not DFT (96 atoms): 130 s on one shared H100.", "relaxations with a learned potential, and not DFT, 2 runs (96 to 102 atoms): 2 to 8 s each on one shared H100.", "rev-vdW-DF2 relaxation of a slab in our DFT code, 9 runs (96 to 102 atoms): 85 to 428 s each on 16 vCPUs (AMD EPYC, Intel Xeon).", "rev-vdW-DF2 single point on a slab in our DFT code, with a search for lower electronic states, 4 runs (96 to 102 atoms): 20 to 415 s each on 16 vCPUs (AMD EPYC, Intel Xeon).", "a search for a fragment's poses with the learned potential PET-MAD (70 atoms): 108 s on 16 vCPUs (AMD EPYC).", "a search for a fragment's poses among spectators with the learned potential PET-MAD (102 atoms): 403 s on 16 vCPUs (AMD EPYC).", "a search for spectators' places around a held fragment with the learned potential PET-MAD (102 atoms): 128 s on 16 vCPUs (Intel Xeon).", "r²SCAN+rVV10 single point on a slab in our DFT code, with a search for lower electronic states, 2 runs (96 to 102 atoms): 149 to 161 s each on 16 vCPUs (Intel Xeon).", "optB88-vdW single point on a slab in our DFT code, with a search for lower electronic states, 2 runs (96 to 102 atoms): 78 to 86 s each on 16 vCPUs (Intel Xeon).", "RPBE single point on a slab in our DFT code, with a search for lower electronic states, 2 runs (96 to 102 atoms): 44 to 89 s each on 16 vCPUs (Intel Xeon).", "rev-vdW-DF2 force constants of an adsorbate by finite differences in our DFT code (102 atoms): 511 s on 16 vCPUs (AMD EPYC)."]}